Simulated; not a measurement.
{"formula": "MgHgSn2As4", "space_group": "I-4", "property": "point defect", "of": {"defect": "Mg vacancy"}, "method": {"name": "DD-RSH-CAM supercell at one k-point, with the atoms held where r²SCAN+rVV10 left them after a search in PBEsol, and corrected for its size", "program": "VASP 6.6.1, with our DFT code for the band gap and the permittivities, and pydefect 0.10.1 for the correction"}, "notes": ["Those differ slightly, which adds to the error of any difference between the runs, and can by itself fail a check.", "VASP then ran DD-RSH-CAM on four of the defect's structures and on the perfect cell, with the atoms held. Those are the states that were stable in r²SCAN or might become so, and the hybrid hasn't tested any other charge. The valence-band top is the perfect cell's highest level, moved by r²SCAN's step from its k-point to the true top, and the gap of 0.5 eV is DD-RSH-CAM's by our DFT code. These values leave out spin–orbit coupling, which narrows the ground state's gap by 0.09 eV. DD-RSH-CAM's share of exact exchange falls from 100% at short range to 7% at long range, which is the inverse of the crystal's electronic permittivity, and is half way between at 0.4 Å.", "The remaining notes are on the crystal's structure and ground state.", "The ground state's two gaps alone don't show whether spin–orbit coupling has inverted the bands."], "caution": "Some of these results are doubtful; see the notes after them.", "values": {"host_band_gap_eV": 0.51}, "structure": {"cell": {"a": 6.095, "c": 11.921}, "sites": [["Mg", "2a", 0, 0, 0], ["Hg", "2c", 0, 0.5, 0.25], ["Sn", "2b", 0, 0, 0.5], ["Sn", "2d", 0, 0.5, 0.75], ["As", "8g", 0.2467, 0.2518, 0.8766]], "relaxed_in": "r²SCAN+rVV10", "starting_structure": "a calculated one from the Open Quantum Materials Database"}, "ground_state": {"method": "r²SCAN+rVV10", "program": "our DFT code", "energy_above_hull_meV_per_atom": 13, "magnetic_order": "none"}, "notes_on_the_results": {"notes": ["Charges from +2 to −2 were calculated, in a supercell of 48 atoms whose images lie 11.3 Å apart. There, at one mean-value k-point, away from Γ, VASP relaxed 18 defect structures with PBEsol, and then, with r²SCAN+rVV10, the best at each charge that the defect held. A relaxation stops, often at its first step in the second functional, once it is predicted to gain under 4 meV more in the first or 8 meV in the second, and that gain is counted. One that runs out of steps may have up to 50 meV left. The size correction (after Kumagai and Oba) uses a static permittivity of 15.8 to 17.1 by axis, from our DFT code's perturbation theory with r²SCAN. That functional gives this crystal a direct gap of only 0.19 eV, so the permittivity is a rough one, from a coarse k-mesh that avoids the points of high symmetry.", "A carrier is widely spread in the hybrid. In so small a cell its exchange with itself and the size correction then make its level too deep, so that isn't settled.", "A charge of +2 isn't counted, since its last carriers are probably the band's own, which only so small a cell holds near the defect.", "As the Fermi level rises through the gap, the defect's charge seems to go from +2 to +1, then −2. (+2/+1) isn't settled, and came out 0.26 eV above the valence-band top and 0.25 eV below the conduction-band bottom. (+1/−2) isn't settled, and came out 0.38 eV above the valence-band top and 0.12 eV below the conduction-band bottom. It takes more than one electron at once (negative U), and there the charge 0 lies 0.06 eV higher and −1 lies at most 0.24 eV higher (as +1 with free electrons).", "Counting from the valence-band top, the study from r²SCAN+rVV10's energies, in HSE06's gap of 0.5 eV, has (+1/0) at 0.19 eV; (0/−2) at 0.20 eV. That puts (+1/0) 0.26 eV and (0/−2) 0.26 eV below HSE06's conduction-band bottom.", "At a charge of −2, its 4 nearest As (at first 2.60 Å away) move about 0.35 Å inwards. At a charge of +1, with one unpaired electron and 50% of the atoms' spin on two Sn and one As, one As atom nearby moves 2.5 Å, into the empty site, and then has 3 As at 2.53 Å. At a charge of +2, one As atom nearby moves 2.5 Å, into the empty site, and then has 3 As at 2.52 Å.", "At a charge of +2 a carrier has a wide orbital, which in so small a cell gains up to 0.12 eV too much by exchange with itself, so it may be bound that much less.", "At a charge of 0 or above, the vacancy's holes can bond the anions around it in many ways. So further starting structures brought those anions together, or moved one towards the empty site. The most promising new structures, if any, were also relaxed in r²SCAN+rVV10, and count where it finds them clearly lower. A still lower one isn't ruled out. That near the valence-band top, and at so high a charge, (+2/+1) may not lie in the gap at all, given the error of the correction for the cell's size. That near the conduction-band bottom, and at so high a charge, (+1/−2) may not lie in the gap at all, given the error of the correction for the cell's size.", "At a charge of +1 and +2 it has in effect become As on Mg's site beside a vacancy of As. No barrier to that change was calculated, so a plain vacancy may persist, with other levels. Only the nearest neighbours are listed, so longer bonds may be left out.", "The remaining notes are on the crystal's structure and ground state.", "In r²SCAN+rVV10, a gap as narrow as this crystal's is often half the real one, or less."], "on_the_method": {"known_error": "This sort of defect wasn't checked systematically, but donors' levels deeper than 0.1 eV were 0.4 eV from measured ones on average, and anion vacancies' 0.2 eV."}}, "run_times": {"this_property": ["Our DFT code, r²SCAN DFPT permittivity and Born charges with their ground state (8 atoms, 200 k-points, 8×8×8 k-mesh for the density and further k-points of its own for the field's response): 3.6 min on 16 vCPUs (Intel Xeon).", "Our DFT code, RPA@r²SCAN dielectric matrix at one q-point with its ground state (8 atoms, 4 k-points, 924 empty bands, 150 eV screening cutoff): 23 s on 16 vCPUs (AMD EPYC).", "Our DFT code, DD-RSH-CAM single point (8 atoms, 75 k-points): 67 s on 16 vCPUs (AMD EPYC).", "Our DFT code, DD-RSH-CAM's screened stand-in single point with band energies (8 atoms, 75 k-points, bands at 3 k-points): 97 s on 16 vCPUs (AMD EPYC).", "Our DFT code, r²SCAN single point, 2 runs (8 atoms): 10 s (4×4×4 k-mesh) and 21 s (200 k-points) on 4 vCPUs (Intel Xeon Platinum 8259CL).", "Our DFT code, r²SCAN single point with band energies, 3 runs (8 atoms, 5×5×5 k-mesh): from 15 s (bands at 3 k-points) to 30 s (bands at 97 k-points) on 4 vCPUs (Intel Xeon), summing to 62 s.", "Our DFT code, HSE06 single point (8 atoms, 75 k-points): 71 s on 16 vCPUs (AMD EPYC).", "Our DFT code, HSE06 single point with band energies (8 atoms, 75 k-points, bands at 3 k-points): 2.0 min on 16 vCPUs (AMD EPYC).", "Our DFT code, r²SCAN single point with band energies (8 atoms, 75 k-points, bands at 4 k-points): 12 s on 4 vCPUs (AMD EPYC).", "Our DFT code, r²SCAN DFPT permittivity and Born charges with their ground state (8 atoms, 4×4×4 k-mesh): 3.4 min on 16 vCPUs (AMD EPYC).", "Our DFT code, r²SCAN DFPT Γ-point phonons with their ground state (8 atoms, 4×4×4 k-mesh): 11 min on 16 vCPUs (AMD EPYC).", "pydefect, finite-size charge corrections, 18 runs: 2 to 4 s each on 4 vCPUs, summing to 45 s.", "Its runs, timed or not, include those on the perfect crystal, and the semilocal search for the defect's structures."]}}